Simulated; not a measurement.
{"formula": "Rh2CuAl3", "space_group": "Cmmm", "property": "orbital make-up of the electronic states", "method": {"name": "r²SCAN, with Löwdin's projections of the states", "program": "our DFT code", "known_error": "In our tests on 61 crystals, our DFT code and VASP agreed within 0.05 eV on a centre and 1 point on a share nine times in ten, but another choice of orbitals often changes a share by 10 to 60% of itself, and typically moves a centre by 0.1 eV, or by 0.3 for an early metal's d and 0.7 for a metal's p."}, "notes": ["Our DFT code projects the states on free atoms' orbitals, made orthogonal by Löwdin's method, and our own script averages over energy, so counts and shares are approximate.", "A shell's centre is the mean energy of the middle 80% of its filled states, over all its element's atoms, and its marks are the means around their 10% and 90% points. Its count includes its share of the bonds, so a formally empty shell has one too.", "Energies are from the Fermi level, and states are counted down to −12 eV, or −17 for Al 3p. A shell may have gaps between its marks, so its centre is a mean and needn't be a level. Weight in a distant band can pull a mark far out, and the centre too.", "Densities of states are of both spins, and are converged to about 5%, except beside narrow peaks and in dips. Those at the Fermi level are averaged over about 0.1 eV, so beside a steep edge they take in its tail.", "The rest of the states lies in shells that aren't named, such as most elements' outer s, or in no orbital, as between the atoms. Most metals' empty p shells aren't projected on, so their neighbours' counts and shares take in part of that weight."], "values": {"filled_shells": {"Rh 4d": {"electrons_per_atom": 8.5, "centre_eV": -3.33, "lower_mark_eV": -5.7, "upper_mark_eV": -1.5}, "Cu 3d": {"electrons_per_atom": 9.7, "centre_eV": -3.95, "lower_mark_eV": -5.1, "upper_mark_eV": -2.9}, "Al 3p": {"electrons_per_atom": 2.2, "centre_eV": -4.54, "lower_mark_eV": -8.2, "upper_mark_eV": -1.1}}, "states_at_the_fermi_level_per_eV_per_atom": 0.39, "mean_states_per_eV_per_atom_in_ranges_from_the_fermi_level": {"−1.5 to 0 eV": 0.32, "−0.3 to 0 eV": 0.45, "0 to 0.3 eV": 0.34, "0 to 1.5 eV": 0.29}, "shares_at_the_fermi_level_percent": {"Rh 4d": 48, "Al 3p": 31, "Cu 3d": 5, "the rest": 16}, "states_at_the_fermi_level_per_eV_per_atom_of_its_element": {"Rh 4d": 0.56, "Cu 3d": 0.12, "Al 3p": 0.24}}, "structure": {"cell": {"a": 4.211, "b": 12.699, "c": 2.957}, "sites": [["Rh", "4i", 0, 0.3358, 0], ["Cu", "2a", 0, 0, 0], ["Al", "2c", 0.5, 0, 0.5], ["Al", "4j", 0, 0.1678, 0.5]], "relaxed_in": "r²SCAN", "starting_structure": "a calculated one from the Alexandria database"}, "ground_state": {"method": "r²SCAN", "program": "our DFT code", "energy_above_hull_meV_per_atom": 52, "magnetic_order": "none"}, "notes_on_the_results": {"notes": ["Within 1.5 eV of the Fermi level the density of states, per eV and atom and averaged over about 0.1 eV, is highest (0.46) at −0.15 eV. Within 1.5 eV of the Fermi level it is lowest (0.21) at −1.25 eV."]}, "run_times": {"this_property": ["Our DFT code, r²SCAN single point with density of states (6 atoms, 972 k-points, 6,358-point k-mesh for the density of states): 31 s on 16 vCPUs (Intel Xeon)."]}}